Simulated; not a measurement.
{"formula": "LiTa3O8", "space_group": "C2/c", "property": "spin–orbit splittings at the band edges", "method": {"name": "r²SCAN with spin–orbit coupling", "program": "dft", "known_error": "In our tests on 11 semiconductors with no atom heavier than tellurium, r²SCAN's split-off energies were typically 5% under the measured ones (in Carrier and Wei, arXiv:cond-mat/0403409), while its gaps are usually too narrow, and its spin splittings have had only one test against measurement (Sakano et al., arXiv:1205.3005)."}, "notes": ["The bands, and so the gap, were made self-consistent with spin–orbit coupling, with no atom moved.", "The crystal has an inversion, which with time reversal keeps every level twofold, so no band's spins are split.", "Coordinates of k are in the reciprocal axes of the conventional cell.", "The remaining notes are on the crystal's structure and ground state.", "In a wide-gap oxide of Ti, V, Nb, Ta, Mo or W, the gap in r²SCAN is typically 0 to 15% below the measured edge of absorption, by our tests."], "caution": "The crystal's structure or ground state is in some doubt; see the notes after the results.", "structure": {"cell": {"a": 9.429, "b": 11.564, "c": 5.044, "beta": 90.94}, "sites": [["Li", "4e", 0, 0.1572, 0.25], ["Ta", "4e", 0, 0.6692, 0.25], ["Ta", "8f", 0.2406, 0.0868, 0.7463], ["O", "8f", 0.1167, 0.197, 0.6048], ["O", "8f", 0.1165, 0.3219, 0.0754], ["O", "8f", 0.1325, 0.4366, 0.5818], ["O", "8f", 0.1461, 0.0491, 0.064]], "relaxed_in": "r²SCAN", "starting_structure": "a calculated one from the Materials Project"}, "values": {"r²SCAN_gap_without_the_coupling_eV": 3.93, "r²SCAN_gap_with_the_coupling_eV": 3.9, "valence_top_at": "Γ", "conduction_bottom_at": "near k = (0.07, 0.01, −0.3)", "valence_spin_splitting_meV": 0, "valence_spin_splitting_coefficient_α_eV_Å": 0, "conduction_spin_splitting_meV": 0, "conduction_spin_splitting_coefficient_α_eV_Å": 0}, "ground_state": {"method": "r²SCAN", "program": "dft", "energy_above_hull_meV_per_atom": 0, "magnetic_order": "none"}, "notes_on_the_results": {"notes": ["Without the coupling, neither edge is a threefold level that lies clear of the other bands, so no split-off energy is given.", "The remaining notes are on the crystal's structure and ground state.", "Learned potentials relaxed some other structures of this formula and put them higher, and DFT didn't calculate them, so one may still be lower."]}, "run_times": {"this_property": ["r²SCAN+SOC single point with band energies (24 atoms, 36 k-points, with a search for the band edges): 8.7 min on 16 vCPUs (Intel Xeon)."]}}